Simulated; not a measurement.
{"property": "binding energies and charge levels of a defect pair", "host": "crystalline InGaZnO₄, with Ga and Zn ordered in rows", "formula": "InGaZnO4", "space_group": "P2/m", "defect": "Al on a site of Ga next to an interstitial F", "symbol": "Al_Ga–F_i", "method": "The defects' values and the gaps are calculated by DFT, and not measured. The main ones are the hybrid HSE06's, with PBE0's and r²SCAN's beside them where those were obtained. The program is the DFT code, a plane-wave PAW code, at 420 eV, with one mean-value k-point in each supercell. In every functional the cell is held at r²SCAN's lattice, and the host's sites and the distances between them are r²SCAN's. At each charge r²SCAN relaxed many starts in the small cell (sites, bonds made or broken, spins and random moves), and the best of those in the main cell. HSE06 then relaxed the best few at the charges that might be stable, with further starts where a carrier might settle on one atom. PBE0, whose gap is wider, relaxed HSE06's lowest states again. Charged cells have Kumagai and Oba's correction (Phys. Rev. B 89, 195205), by our own code, with the static permittivity. Band edges are the perfect crystal's in the same functional, a hybrid's from a coarse mesh plus r²SCAN's change to a fine one, and they aren't shifted to the measured gap. As a check of the size, r²SCAN's lowest structures were relaxed again in the large cell. There is no spin–orbit coupling, dispersion term or vibrational energy. Each run's spin is collinear and fixed. Open shells with no net spin were tried only on dangling bonds in a covalent crystal, or where some moments had turned over by themselves. Holes on separate anions were mostly tried only with parallel spins, so their net spin is undecided.", "known_error": "Against 60 measured levels of pairs, most of them in Si and none a deep one in an oxide, this method's HSE06 missed by 0.09 eV on average and by at most 0.42, so close levels or spins may be in the wrong order, and 14 of the 60 came out metastable or at or beyond a band's edge. Against 18 measured binding energies HSE06 missed by 0.21 eV on average and by at most 0.74, nearly always binding too strongly. Other functionals' values weren't checked against measurements. Levels in wide-gap oxides and nitrides are probably less sure, since they move with the share of exact exchange. The large cell moved about 95% of r²SCAN's levels and bindings by 0.09 eV or less, though it tends to move a layered host's further. Searching 61 defects again, with three times the random moves, found a lower state in HSE06 for 5 of them, by 0.2 to 0.5 eV, and at 7 of 183 stable charges.", "definitions": "The two parts are nearest neighbours of their kinds of site, and an interstitial lies beside its partner or on an atom beside it. A binding energy is the separate parts' energy less the pair's, so it's positive where they attract. At a fixed charge the parts share it in the cheapest way that their counted states allow, which may leave a hole (h⁺) or an electron (e⁻) to the crystal. At a given Fermi level each has its own stable charge, and electrons come and go at that level. A neutral defect is the lowest of its neutral state and its charged ones with their carriers given to the crystal, at the band's edge or self-trapped. Each charge has the lowest sites, shape and spin that were found for it, so a level may join states on unlike sites. Levels are thermodynamic. Stable charges, structures and unlabelled values are HSE06's. A level at or just beyond an edge is of a localised state, and may lie inside the real gap, above all where HSE06's is too narrow. Another functional's values are for the same charges, from its own valence band, and may lie outside its own gap. They're left out where no such state was obtained in it, or its lowest isn't counted. A state isn't counted if a carrier has over 30% of its weight spread on the far half of the atoms, so shallow, hydrogen-like levels are missing, and such a donor or acceptor shows as charged across the gap. Nor is one in which the host breaks down at an extreme charge, by joining its anions with more holes than the parts bring or by further atoms leaving their sites, though most that have a milder charge's shape do count, as do most pairs with v_O at +2. Such states weren't searched in full. A state's energy is its cell's less the perfect cell's, with its electrons exchanged at the valence band's top and no reservoir for its atoms. Its nearest atoms are in Å from its middle. An atom's moment is the spin in its share of the cell, which can be a neighbour's dangling bond's. A small v is a vacancy.", "notes_with_values_in_HSE06_unless_they_name_another_method": ["Some of these results are doubtful; see the notes after them."], "band_gap_eV": {"HSE06": 2.98, "PBE0": 3.68, "r2SCAN": 1.78}, "binding_energies": {"at_fixed_charge": [{"reaction": "Al_Ga(0) + F_i(+2) → Al_Ga–F_i(+2)", "binding_eV": {"HSE06": 0.22, "PBE0": 0.23, "r2SCAN": 0.12}}, {"reaction": "Al_Ga(0) + F_i(+1) → Al_Ga–F_i(+1)", "binding_eV": {"HSE06": 0.21, "PBE0": 0.21, "r2SCAN": 0.17}}, {"reaction": "Al_Ga(0) + F_i(0) → Al_Ga–F_i(0)", "binding_eV": {"HSE06": 0.22, "PBE0": 0.22, "r2SCAN": 0.18, "r2SCAN_in_the_large_cell": 0.18}}, {"reaction": "Al_Ga(0) + F_i(-1) → Al_Ga–F_i(-1)", "binding_eV": {"HSE06": 0.15, "PBE0": 0.15, "r2SCAN": 0.13, "r2SCAN_in_the_large_cell": 0.12}}], "by_fermi_level_in_HSE06": [{"fermi_level": "the valence band's top", "reaction": "Al_Ga(0) + F_i(+2) → Al_Ga–F_i(+2)", "binding_eV": {"HSE06": 0.22}}, {"fermi_level": "mid-gap", "reaction": "Al_Ga(0) + F_i(-1) → Al_Ga–F_i(-1)", "binding_eV": {"HSE06": 0.15}}, {"fermi_level": "the conduction band's bottom", "reaction": "Al_Ga(0) + F_i(-1) → Al_Ga–F_i(-1)", "binding_eV": {"HSE06": 0.15}}], "between_neutral_defects_in_HSE06": {"binding_eV": {"HSE06": 0.22}, "with_their_carriers_in_the_crystal": []}}, "stable_charges_in_HSE06": [2, 1, 0, -1], "charge_transition_levels": [{"transition": "(+2/+1)", "above_valence_band_eV": {"HSE06": 0.05, "PBE0": 0.43, "r2SCAN": -0.44}, "below_conduction_band_in_HSE06_eV": 2.94}, {"transition": "(+1/0)", "above_valence_band_eV": {"HSE06": 0.41, "PBE0": 0.79, "r2SCAN": -0.16}, "below_conduction_band_in_HSE06_eV": 2.57}, {"transition": "(0/-1)", "above_valence_band_eV": {"HSE06": 0.97, "PBE0": 1.36, "r2SCAN": 0.25, "r2SCAN_in_the_large_cell": 0.26}, "below_conduction_band_in_HSE06_eV": 2.01}], "parts_alone": {"Al_Ga": {"stable_charges_in_HSE06": [0], "charge_transition_levels": []}, "F_i": {"stable_charges_in_HSE06": [2, 1, 0, -1], "charge_transition_levels": [{"transition": "(+2/+1)", "above_valence_band_eV": {"HSE06": 0.04, "PBE0": 0.41, "r2SCAN": -0.39}, "below_conduction_band_in_HSE06_eV": 2.95}, {"transition": "(+1/0)", "above_valence_band_eV": {"HSE06": 0.42, "PBE0": 0.8, "r2SCAN": -0.15}, "below_conduction_band_in_HSE06_eV": 2.56}, {"transition": "(0/-1)", "above_valence_band_eV": {"HSE06": 0.9, "PBE0": 1.29, "r2SCAN": 0.2, "r2SCAN_in_the_large_cell": 0.2}, "below_conduction_band_in_HSE06_eV": 2.08}]}}, "states": [{"method": "HSE06", "charge": 2, "stable_for_fermi_levels_eV": [0.0, 0.05], "net_spin_μB": 3, "structure": "One Al lies on a 5-fold site of Ga, with 5 O at 1.82 to 1.96 Å and 1 F at 1.84 Å. One F lies between the sites, with 1 Al at 1.84 Å, 2 Zn at 2.01 to 2.03 Å and 3 O at 2.28 to 2.47 Å. Those two atoms are 1.84 Å apart. Its largest moments, in μB, are 0.73 on O, 0.69 on O, 0.66 on O, 0.27 on O and 0.24 on O.", "energy_eV": {"HSE06": 2437.63}, "of_which_Kumagai_Oba_correction_eV": 0.526, "nearest_atoms": ["Al 0.79 0.46 -0.01", "F -0.79 -0.46 0.01", "O 2.37 1.36 -0.22", "O 0.80 0.46 1.87", "O -0.61 1.81 -0.24", "O 1.26 -1.43 -0.17", "O 0.81 0.42 -1.98", "Zn -2.64 0.33 0.08", "Zn -1.01 -2.47 0.09", "O -2.88 -1.70 -0.45", "O -2.48 0.44 2.05", "O -0.83 -2.41 2.06", "O -2.56 0.40 -2.12", "O -0.89 -2.45 -2.12", "Ga 2.43 1.38 -2.32", "O -0.78 3.30 -2.09", "O -4.10 -2.40 -2.33"], "next_state_found": {"method": "HSE06", "higher_by_eV": {"HSE06": 0.15}, "net_spin_μB": 3, "structure": "One Al lies on a 5-fold site of Ga, with 1 F at 1.80 Å and 5 O at 1.84 to 1.98 Å. One F lies between the sites, with 1 Al at 1.80 Å, 2 Zn at 1.95 to 2.04 Å and 3 O at 2.27 to 2.39 Å. Those two atoms are 1.80 Å apart. Of the host's other atoms, these have drawn apart: Zn–O from 2.00 to 2.71 Å. Its largest moments, in μB, are 0.80 on O, 0.76 on O, 0.60 on O, 0.36 on O and 0.12 on O."}}, {"method": "HSE06", "charge": 1, "stable_for_fermi_levels_eV": [0.05, 0.41], "net_spin_μB": 2, "structure": "One Al lies on a 5-fold site of Ga, with 1 F at 1.85 Å and 5 O at 1.85 to 2.00 Å. One F lies between the sites, with 1 Al at 1.85 Å, 2 Zn at 1.95 to 2.04 Å and 3 O at 2.25 to 2.43 Å. Those two atoms are 1.85 Å apart. Of the host's other atoms, these have drawn apart: Zn–O from 2.00 to 2.67 Å. Its largest moments, in μB, are 0.75 on O, 0.58 on O and 0.37 on O.", "energy_eV": {"HSE06": 2437.677}, "of_which_Kumagai_Oba_correction_eV": 0.13, "nearest_atoms": ["Al 0.85 0.37 -0.01", "F -0.85 -0.37 0.01", "O 2.41 1.34 -0.23", "O 1.16 -1.46 -0.16", "O 0.83 0.50 1.89", "Zn -2.67 0.33 0.08", "O -0.49 1.84 -0.23", "O 0.84 0.46 -2.01", "Zn -0.68 -2.40 0.07", "O -2.84 -1.67 -0.48", "O -2.46 0.47 2.04", "O -2.52 0.44 -2.15", "O -0.80 -2.38 2.06", "O -0.84 -2.42 -2.17", "Ga 2.47 1.38 -2.33", "O -4.04 -2.36 -2.30"], "next_state_found": {"method": "HSE06", "higher_by_eV": {"HSE06": 0.07}, "net_spin_μB": 2, "structure": "One Al lies on a 5-fold site of Ga, with 1 F at 1.78 Å and 5 O at 1.81 to 2.01 Å. One F lies between the sites, with 1 Al at 1.78 Å, 2 Zn at 2.06 Å and 4 O at 2.27 to 2.54 Å. Those two atoms are 1.78 Å apart. Its largest moments, in μB, are 0.65 on O, 0.64 on O, 0.28 on O and 0.28 on O."}}, {"method": "HSE06", "charge": 0, "stable_for_fermi_levels_eV": [0.41, 0.97], "net_spin_μB": 1, "structure": "One Al lies on a 5-fold site of Ga, with 1 F at 1.78 Å and 5 O at 1.83 to 2.07 Å. One F lies between the sites, with 1 Al at 1.78 Å, 2 Zn at 1.97 to 2.13 Å and 4 O at 2.19 to 2.53 Å. Those two atoms are 1.78 Å apart. Of the host's other atoms, these have drawn apart: Zn–O from 2.00 to 2.74 Å. Its largest moments, in μB, are 0.70 on O and 0.22 on O.", "energy_eV": {"HSE06": 2438.087}, "of_which_Kumagai_Oba_correction_eV": 0, "nearest_atoms": ["Al 0.83 0.30 -0.08", "F -0.83 -0.30 0.08", "O 2.37 1.27 -0.30", "O 1.08 -1.54 -0.23", "O 0.83 0.44 1.84", "Zn -2.73 0.22 0.04", "O 0.82 0.37 -2.09", "O -0.55 1.80 -0.43", "Zn -0.82 -2.43 0.01", "O -2.71 -1.72 -0.38", "O -2.51 0.42 2.01", "O -0.83 -2.47 2.02", "O -2.60 0.32 -2.20", "Ga 2.42 1.31 -2.42", "O -0.78 3.28 -2.22"], "next_state_found": {"method": "HSE06", "higher_by_eV": {"HSE06": 0.08}, "net_spin_μB": 1, "structure": "One Al lies on a 5-fold site of Ga, with 1 F at 1.89 Å and 5 O at 1.89 to 2.03 Å. One F lies between the sites, with 1 Al at 1.89 Å, 2 Zn at 1.95 Å and 3 O at 2.26 to 2.33 Å. Those two atoms are 1.89 Å apart. Its largest moments, in μB, are 0.55 on O and 0.42 on O."}}, {"method": "HSE06", "charge": -1, "stable_for_fermi_levels_eV": [0.97, 2.98], "net_spin_μB": 0, "structure": "One Al lies on a 5-fold site of Ga, with 1 F at 1.82 Å and 5 O at 1.88 to 2.10 Å. One F lies between the sites, with 1 Al at 1.82 Å, 2 Zn at 1.99 to 2.00 Å and 6 O at 2.27 to 2.53 Å. Those two atoms are 1.82 Å apart.", "energy_eV": {"HSE06": 2439.058}, "of_which_Kumagai_Oba_correction_eV": 0.134, "nearest_atoms": ["Al 0.76 0.44 -0.25", "F -0.76 -0.44 0.25", "O 2.36 1.37 -0.53", "O -0.66 1.69 -0.54", "O 1.13 -1.42 -0.54", "O 0.93 0.54 1.67", "Zn -0.79 -2.37 -0.22", "Zn -2.46 0.50 -0.23", "O 0.83 0.48 -2.35", "O -2.66 -1.54 -0.65", "O -2.49 0.54 1.80", "O -0.78 -2.44 1.81"], "next_state_found": {"method": "HSE06", "higher_by_eV": {"HSE06": 0.12}, "net_spin_μB": 0, "structure": "One F lies between the sites, with 1 Ga at 1.96 Å, 2 Zn at 2.00 to 2.01 Å and 6 O at 2.35 to 2.43 Å. One Al lies on a 5-fold site of Ga, with 5 O at 1.80 to 1.96 Å. Those two atoms are 3.73 Å apart."}}], "search": {"charges_tried": [-3, -2, -1, 0, 1, 2], "r2SCAN_relaxations_in_the_small_cell": 348, "r2SCAN_relaxations_in_the_main_cell": 41, "HSE06_relaxations": 25}, "host_crystal": {"lattice": "relaxed in r²SCAN", "primitive_cell_Å": ["6.6339 0.0247 0.0277", "-1.6478 2.8541 0.0000", "1.6985 0.9806 8.6079"], "atoms_Å": ["Ga 1.6543 2.8578 0.0470", "In 1.6927 2.8800 5.5759", "Ga 0.0327 1.9216 2.4968", "O 1.6350 2.8467 2.2002", "O 0.0520 1.9327 0.3436", "O 6.6606 1.9428 4.4664", "O 5.0066 0.9878 6.7130", "Zn 1.6929 0.9774 8.5639", "In 5.0097 2.8923 5.5897", "Zn 3.3403 1.9285 2.5878", "O 5.0529 2.9173 2.3209", "O 3.2680 1.8868 0.2505", "O 3.3670 1.9440 4.5695", "O 1.6662 0.9620 6.5822"], "static_permittivity_in_r2SCAN_xx_yy_zz": [9.2, 9.1, 17.2], "supercells": {"small": {"atoms": 84, "nearest_image_Å": 9.9}, "main": {"atoms": 168, "nearest_image_Å": 13.2, "matrix": [[-2, -3, 1], [0, 3, -1], [-1, -3, -1]], "k_point": [0.147, 0.187, -0.292]}, "large": {"atoms": 336, "nearest_image_Å": 17.3}}}, "notes_on_the_results": {"notes_with_values_in_HSE06_unless_they_name_another_method": ["Al_Ga–F_i(+1) is metastable: in r²SCAN the same atoms are 1.10 eV lower as another defect, which isn't counted and wasn't itself searched. There: One Al lies on a 5-fold site of Ga, with 1 F at 1.77 Å and 4 O at 1.80 to 2.05 Å. One F lies 0.51 Å from a 4-fold site of O, with 1 Al at 1.77 Å, 2 Zn at 2.08 to 2.51 Å, 3 O at 2.35 to 2.61 Å and 1 Ga at 2.68 Å. One O lies 0.92 Å from a 4-fold site of O, with 1 O at 1.45 Å, 1 Ga at 1.86 Å and 1 Zn at 1.99 Å. Of the host's other atoms, these have drawn apart: O–Ga from 1.89 to 2.66 Å.", "In r²SCAN, at some Fermi levels, the atoms of Al_Ga–F_i are lower as another defect of charge +1, which isn't counted. There: One Al lies on a 5-fold site of Ga, with 1 F at 1.77 Å and 4 O at 1.80 to 2.05 Å. One F lies 0.51 Å from a 4-fold site of O, with 1 Al at 1.77 Å, 2 Zn at 2.08 to 2.51 Å, 3 O at 2.35 to 2.61 Å and 1 Ga at 2.68 Å. One O lies 0.92 Å from a 4-fold site of O, with 1 O at 1.45 Å, 1 Ga at 1.86 Å and 1 Zn at 1.99 Å. Of the host's other atoms, these have drawn apart: O–Ga from 1.89 to 2.66 Å.", "F_i(+1) is metastable: in r²SCAN the same atoms are 1.12 eV lower as another defect, which isn't counted and wasn't itself searched. There: One F lies 0.48 Å from a 4-fold site of O, with 1 Ga at 1.89 Å, 2 Zn at 2.05 to 2.41 Å and 1 O at 2.33 Å. One O lies 0.90 Å from a 4-fold site of O, with 1 O at 1.45 Å, 1 Ga at 1.86 Å and 1 Zn at 1.99 Å. Those two atoms are 2.33 Å apart. Of the host's other atoms, these have drawn apart: Ga–O from 1.89 to 2.67 Å.", "In r²SCAN, at some Fermi levels, the atoms of F_i are lower as another defect of charge +1, which isn't counted. There: One F lies 0.48 Å from a 4-fold site of O, with 1 Ga at 1.89 Å, 2 Zn at 2.05 to 2.41 Å and 1 O at 2.33 Å. One O lies 0.90 Å from a 4-fold site of O, with 1 O at 1.45 Å, 1 Ga at 1.86 Å and 1 Zn at 1.99 Å. Those two atoms are 2.33 Å apart. Of the host's other atoms, these have drawn apart: Ga–O from 1.89 to 2.67 Å."]}, "run_times": ["search of many r²SCAN relaxations, four at a time, in the small cell, 9 runs (84 to 85 atoms): 812 to 4,160 s each on 16 vCPUs (AMD EPYC, Intel Xeon).", "r²SCAN relaxation, in the main cell, 42 runs: 78 to 420 s each on 8 vCPUs (AMD EPYC, Intel Xeon).", "HSE06 band edges, in the primitive cell (14 atoms): 20 s on 32 vCPUs (AMD EPYC).", "r²SCAN band edges, in the primitive cell, 2 runs (14 atoms): 8 to 75 s each on 32 vCPUs (AMD EPYC).", "HSE06 relaxation, in the main cell, 26 runs: 7 to 31 s each on one H100.", "r²SCAN relaxation, in the large cell: 64 s on 32 vCPUs (AMD EPYC).", "r²SCAN relaxation, in the large cell, 4 runs: 8 to 14 s each on one H100.", "PBE0 relaxation, in the main cell, 5 runs: 7 to 12 s each on one H100.", "PBE0 band edges, in the primitive cell (14 atoms): 19 s on 32 vCPUs (AMD EPYC)."]}